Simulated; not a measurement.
{"formula": "Ga2TeSe2", "space_group": "I4_1md", "property": "point defect", "of": {"defect": "Se on Te's site"}, "method": {"name": "r²SCAN+rVV10 supercell at one k-point, searched from several starting structures in PBEsol, corrected for its size, and set against HSE06's band edges", "program": "VASP 6.6.1, with our DFT code for the band edges and the permittivity, and pydefect 0.10.1 for the correction", "known_error": "This sort of defect wasn't checked systematically, but donors' levels deeper than 0.1 eV were 0.4 eV from measured ones on average, and anion vacancies' 0.6 eV; formation energies were 0.5 eV off for Schottky and Frenkel pairs, nearly all in halides, and a like calculation of neutral oxygen vacancies was 0.8 eV off."}, "notes": ["Charges from +2 to −2 were calculated, in a supercell of 50 atoms whose images lie 10.7 Å apart. There, at one mean-value k-point, away from Γ, VASP relaxed 16 defect structures with PBEsol, and then, with r²SCAN+rVV10, the best at each charge that the defect held. A relaxation stops, often at its first step in the second functional, once it is predicted to gain under 4 meV more in the first or 8 meV in the second, and that gain is counted. One that runs out of steps may have up to 50 meV left. The size correction (after Kumagai and Oba) uses a static permittivity of 7.8 to 9.5 by axis.", "The remaining notes are on the crystal's structure and ground state.", "The gap in r²SCAN+rVV10 is typically 20 to 30% too narrow, by our tests.", "With spin–orbit coupling a gap in r²SCAN+rVV10 is usually too narrow, so it needn't be nearer the real one than the gap without."], "caution": "Some of these results are doubtful; see the notes after them.", "structure": {"cell": {"a": 7.279, "c": 10.672}, "sites": [["Ga", "8b", 0, 0.2252, 0], ["Te", "4a", 0, 0, 0.5994], ["Se", "8b", 0, 0.2497, 0.2256]], "relaxed_in": "r²SCAN+rVV10", "starting_structure": "a calculated one from the Materials Project"}, "values": {"host_band_gap_eV": 2.52, "stable_charges": [0, -2], "further_charges_may_be_stable": true, "transition_levels": [{"charges": "0/-2", "above_valence_band_eV": 2.27, "below_conduction_band_eV": 0.25}], "formation_energy_with_fermi_level_at_valence_band_top_eV": {"0": 0.18, "-2": 4.72}, "formation_energy_with_fermi_level_in_mid_gap_eV": 0.18, "growth_for_these_energies": {"favours_the_defect": "most", "chemical_potentials_from_elements_at_0_K_eV": {"Se": -0.47, "Te": 0.0}, "in_equilibrium_with": ["solid Ga₂Se₃ from the Materials Project"]}, "opposite_growth": {"chemical_potentials_from_elements_at_0_K_eV": {"Se": -0.54, "Te": 0.0}, "in_equilibrium_with": ["solid Ga₂Te₃ from the Materials Project"], "adds_to_formation_energy_eV": 0.07}}, "ground_state": {"method": "r²SCAN+rVV10", "program": "our DFT code", "energy_above_hull_meV_per_atom": 0, "magnetic_order": "none"}, "notes_on_the_results": {"notes": ["Aligned by the mean electrostatic potential, HSE06's valence-band top lies 0.24 eV below r²SCAN+rVV10's, and its conduction-band bottom 0.27 eV above r²SCAN+rVV10's, whose gap is 2.01 eV with the supercell's settings. These values leave out spin–orbit coupling, which narrows the ground state's gap by 0.17 eV. Unless it is said below, a deep level stays put while those edges move, so its depth changes by that edge's shift.", "The level (0/−2) is where those two charges cross, but the charge −1 may be stable between them, since no state was found that holds its hole, but with a calculated band mass of 0.9 free-electron masses that would be bound too tightly for a hydrogen-like model. The charge of 0 may not be stable at all, since the state at a charge of −1 may lie lower.", "At a charge of 0, it has 2 Ga at 2.38 Å, where Te had 2 Ga at 2.57 Å. At a charge of −2, it has 2 Ga at 2.33 to 2.39 Å, where Te had 2 Ga at 2.57 Å, and lies 1.1 Å off the site, and one Ga atom has moved 1.2 Å towards the defect's site.", "These further numbers aren't settled. With a calculated band mass of 0.9 free-electron masses, a hydrogen-like model would bind the hole at a charge of −1 by roughly 0.62 eV, though it doesn't hold for so tight an orbit.", "With the Fermi level less than 0.16 eV below the conduction-band bottom its energy is below zero, so it would form until it had pushed the Fermi level back.", "The level (0/−2) lies inside r²SCAN's own conduction band, and would leave the gap if it moved with that edge to HSE06's. An electron that might trap itself beside it wasn't sought. Only the nearest neighbours are listed, so longer bonds may be left out. HSE06 often makes so wide a gap too narrow, by a few tenths of an eV or, in the widest, by over 2 eV, so levels may lie further from one edge or both than is given, and one just inside the true gap may be missed. The edges' error also passes into the formation energies of charged states, and of those with a shallow or localised carrier."]}, "run_times": {"this_property": ["Our DFT code, r²SCAN single point, 2 runs (10 atoms): 11 s (75 k-points) and 16 s (5×5×5 k-mesh) on 4 vCPUs (Intel Xeon 6975P-C).", "Our DFT code, r²SCAN single point with band energies, 3 runs (10 atoms, 75 k-points): from 13 s (bands at 4 k-points) to 23 s (bands at 43 k-points) on 4 vCPUs, summing to 56 s.", "Our DFT code, HSE06 single point with band energies (10 atoms, 75 k-points, bands at 1 k-point): 83 s on 16 vCPUs (AMD EPYC).", "Our DFT code, r²SCAN DFPT Γ-point phonons, permittivity and Born charges with their ground state (10 atoms, 75 k-points, further k-points of its own for the field's response): 49 s on 16 vCPUs (AMD EPYC).", "pydefect, finite-size charge corrections, 14 runs: 2 to 3 s each on 4 vCPUs, summing to 35 s.", "Its runs, timed or not, include those on the perfect crystal, and any on an element, but not those behind its hull of competing phases."]}}